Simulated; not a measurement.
{"formula": "RbCeZnTe3", "space_group": "Cmcm", "property": "magnetic ground state among collinear orders", "method": {"name": "r²SCAN+rVV10", "program": "dft", "known_error": "On compounds of Ce, Yb and the actinides in our tests, it told rightly whether a magnet has a net moment or is an antiferromagnet in 29 of 41, and gave moments to 30 of 43 that have no magnetic order. Its competing phases and elements may have used any of our builds. Put on one zero, their energies agreed within 0.13 meV per atom in nine of ten, but about one magnetic run in fifty ended in another state."}, "notes": ["The moments are spins alone, and a site's is that within a sphere whose radius is about 0.4 of its atom's shortest bond.", "The values with spin–orbit coupling rest on a further run, with no atom moved and the spins started along c. All the others leave it out. A small change in Ce's spin doesn't show that the coupling matters little.", "r²SCAN leaves the 4f electron of trivalent Ce at the Fermi level, which can make an insulator a metal. A partly filled 4f shell has several states in r²SCAN, and a calculation can end in one that is up to 0.1 eV per atom above the lowest.", "The moment on Ce is the spin alone, without the orbital moment, which opposes the spin and is usually larger."], "caution": "Some of these results are doubtful; see the notes after them.", "structure": {"cell": {"a": 4.5, "b": 15.842, "c": 12.011}, "sites": [["Rb", "4c", 0, 0.2546, 0.25], ["Ce", "4a", 0, 0, 0], ["Zn", "4c", 0, 0.5396, 0.25], ["Te", "4c", 0, 0.9363, 0.25], ["Te", "8f", 0, 0.3675, 0.5675]], "relaxed_in": "r²SCAN+rVV10", "starting_structure": "a calculated one from the Open Quantum Materials Database"}, "values": {"magnetic_order": "antiferromagnetic", "kind_of_order_is_decided_in_this_method": false, "net_moment_μB_per_formula_unit": 0.0, "site_moments_μB": {"Ce": [1.05, -1.05]}, "with_spin_orbit": {"sizes_of_spin_moments_μB": {"Ce": 1.04}}, "without_it_on_the_same_k_points": {"sizes_of_spin_moments_μB": {"Ce": 1.05}}, "list_of_orders_from_another_structure_or_filling": null}, "ground_state": {"method": "r²SCAN+rVV10", "program": "dft", "energy_above_hull_meV_per_atom": 6}, "notes_on_the_results": {"notes": ["The magnetic order is undecided, since the lowest states are too close to rank with confidence. One of them has a net moment of 1.0 μB per formula unit, and the values are for another. Spins are opposed in all of the Ce–Ce pairs at 4.50 Å and in all at 6.01 Å. The spins form alternating (112) layers, 3.5 Å apart. The pairs that Te bridges at over 140° are Ce–Te–Ce at 6.01 Å (143°), all opposed.", "This is the lowest state found from ten collinear starts. The comparison of the orders puts this state 1.2 meV per Ce below parallel spins.", "Parallel spins gain 70 meV per Ce in a state that another run of the search reached, and that their final run lacks. The comparison of the orders is with that run, which has 84% of this state's k-points and is from another build of the DFT code. So the difference isn't counted as a coupling of the spins, and parallel ones may lie lower still. Much of that gain may come from another filling of the f orbitals.", "Beside the open 4f shell of trivalent Ce, the gap in r²SCAN+rVV10 usually opens at the 4f levels, and one of this size was typically a third of HSE06's in our tests."]}}